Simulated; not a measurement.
{"formula": "Y3AlC3", "space_group": "Pmma", "property": "electric field gradients and quadrupole couplings", "method": {"name": "r²SCAN+rVV10", "program": "dft", "known_error": "In our tests on 74 crystals, 83 quadrupole couplings of various elements lay typically 10% from the measured ones, and within 25% four times in five, though small ones can be far off."}, "notes": ["The gradients are for atoms at rest. Vzz is the tensor's principal value of largest size. A coupling is the size of eQVzz/h, for the isotope's tabulated quadrupole moment Q (Stone, IAEA, INDC(NDS)-0833, 2021). A site's number counts its element's sites in the structure's order."], "caution": "Some of these results are doubtful; see the notes after them.", "values": {"sites": {"Y1": {"Vzz_1e21_V_per_m2": 0.73, "asymmetry": 0.76}, "Y2": {"Vzz_1e21_V_per_m2": -5.93, "asymmetry": 0.56}, "Al": {"Vzz_1e21_V_per_m2": -4.0, "asymmetry": 0.06, "Vzz_axis": "along c (towards a neighbouring C)", "isotope": "27Al", "quadrupole_coupling_size_MHz": 14.2, "highest_NQR_line_MHz": 4.25}, "C1": {"Vzz_1e21_V_per_m2": 0.54, "asymmetry": 0.73}, "C2": {"Vzz_1e21_V_per_m2": -4.94, "asymmetry": 0.02}}}, "structure": {"cell": {"a": 7.03, "b": 3.566, "c": 9.96}, "sites": [["Y", "2e", 0.25, 0, 0.0425], ["Y", "4j", 0.009, 0.5, 0.3013], ["Al", "2e", 0.25, 0, 0.4935], ["C", "2e", 0.25, 0, 0.2915], ["C", "4j", 0.0087, 0.5, 0.9343]], "relaxed_in": "r²SCAN+rVV10", "starting_structure": "a calculated one from the Materials Project"}, "ground_state": {"method": "r²SCAN+rVV10", "program": "dft", "energy_above_hull_meV_per_atom": 0, "magnetic_order": "none"}, "notes_on_the_results": {"notes": ["By Löwdin's projections, Al's p orbital along the axis of Vzz holds 0.79 electrons, and the two across it 0.74 each on average. These counts move charge from anions to cations, so they compare only between sites with like neighbours, and to about 0.03 electron. So small an imbalance says little about the gradient.", "At Y1, Y2, C1 and C2, a coarser mesh of k-points may change the gradient by up to a quarter, or by 0.04 × 10²¹ V/m² where it is small."]}, "run_times": {"this_property": ["r²SCAN+rVV10 single point with electric field gradients, 2 runs (14 atoms): 7 s (770 k-points) and 15 s (352 k-points) on 16 vCPUs (AMD EPYC).", "r²SCAN+rVV10 single point (14 atoms, 352 k-points): 10 s on 16 vCPUs (AMD EPYC).", "Together these used 8.5 vCPU-minutes."]}}